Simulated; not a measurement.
{"formula": "C16H20Cu2MgN2O22", "space_group": "P-1", "property": "relaxed structure and formation energy", "method": {"name": "r²SCAN+rVV10", "program": "dft", "known_error": "On molecular and organic crystals with hydrogen in our tests, none with a Hubbard U, it put 14 formation energies 0.1 eV per atom below their measured enthalpies, and made volumes 5% too small, on average. Its competing phases and elements may have used any of our builds. Put on one zero, their energies agreed within 0.13 meV per atom in nine of ten, but about one magnetic run in fifty ended in another state."}, "notes": ["The hull is built from a list of measured and predicted phases of these elements, in the same method. Most of those were relaxed by a learned potential and then loosely by DFT, which in a few left the potential's cell as it was.", "In our tests the cohesive energies of 22 transition metals missed by 0.4 eV per atom on average, and a compound carries its elements' errors in proportion.", "The formation energy leaves out zero-point energy, which matters with so much hydrogen.", "An organic compound can lie far above the hull and still keep, since its bonds change only over high barriers.", "The groups are judged by their atoms' distances, and leave out bonds to metals.", "A label such as H1 counts that element's sites, in the structure's order.", "Our list of phases has no other structure of this formula, so none was compared.", "r²SCAN binds monovalent Cu in oxides too weakly against divalent Cu and the metal, by about 0.1 eV for each Cu atom in our test against measurement. So it makes Cu₂O unstable against CuO and Cu, though the real one is stable.", "Without a U, the gap in r²SCAN+rVV10 of a compound with moments on an open d shell can be several times too narrow.", "r²SCAN+rVV10 can choose the wrong magnetic order, or give one to a crystal that really has none."], "structure": {"cell": {"a": 4.988, "b": 9.679, "c": 12.526, "alpha": 75.08, "beta": 76.29, "gamma": 82.07}, "sites": [["N", "2i", 0.2947, 0.5621, 0.3037], ["H", "2i", 0.0021, 0.4719, 0.1902], ["H", "2i", 0.0736, 0.3575, 0.0241], ["H", "2i", 0.1605, 0.0182, 0.1892], ["H", "2i", 0.2252, 0.2347, 0.8815], ["H", "2i", 0.2223, 0.1495, 0.7904], ["H", "2i", 0.2641, 0.3737, 0.5046], ["H", "2i", 0.2536, 0.4683, 0.9296], ["H", "2i", 0.3248, 0.7644, 0.9532], ["H", "2i", 0.3686, 0.7869, 0.0665], ["H", "2i", 0.3513, 0.0992, 0.0803], ["Cu", "2i", 0.454, 0.0124, 0.3844], ["Mg", "1a", 0, 0, 0], ["C", "2i", -0.0065, 0.4039, 0.274], ["C", "2i", 0.0038, 0.8524, 0.3908], ["C", "2i", 0.0184, 0.7661, 0.5076], ["C", "2i", 0.1415, 0.3504, 0.4516], ["C", "2i", 0.14, 0.436, 0.3444], ["C", "2i", 0.1621, 0.7137, 0.6898], ["C", "2i", 0.1781, 0.7982, 0.5773], ["C", "2i", 0.3034, 0.7431, 0.7736], ["O", "2i", 0.1622, 0.0695, 0.1109], ["O", "2i", 0.1842, 0.9405, 0.3337], ["O", "2i", 0.1948, 0.1636, 0.6486], ["O", "2i", 0.2373, 0.1381, 0.8687], ["O", "2i", 0.2178, 0.3676, 0.9559], ["O", "2i", 0.2749, 0.6591, 0.87], ["O", "2i", 0.2618, 0.6434, 0.2135], ["O", "2i", 0.3248, 0.8386, 0.9947], ["O", "2i", 0.3329, 0.9067, 0.5387], ["O", "2i", 0.4472, 0.8497, 0.7512], ["O", "2i", 0.4478, 0.5827, 0.3608]], "relaxed_in": "r²SCAN+rVV10", "before_relaxation": {"source": "a measured one from the Crystallography Open Database", "space_group": "P-1", "cell": {"a": 5.094, "b": 9.832, "c": 12.811, "alpha": 73.95, "beta": 78.68, "gamma": 83.71}, "sites": [["N", "2i", 0.3057, 0.5535, 0.3129], ["H", "2i", 0.0122, 0.4561, 0.2103], ["H", "2i", 0.1149, 0.3561, 0.0149], ["H", "2i", 0.1613, 0.0039, 0.1732], ["H", "2i", 0.2197, 0.2209, 0.8803], ["H", "2i", 0.2283, 0.1338, 0.806], ["H", "2i", 0.2487, 0.3649, 0.5024], ["H", "2i", 0.2547, 0.4563, 0.9263], ["H", "2i", 0.2792, 0.781, 0.9561], ["H", "2i", 0.334, 0.7797, 0.0521], ["H", "2i", 0.3415, 0.0836, 0.0935], ["Cu", "2i", 0.4547, 0.0135, 0.3857], ["Mg", "1a", 0, 0, 0], ["C", "2i", 0.0022, 0.3984, 0.2818], ["C", "2i", 0.0049, 0.8587, 0.3875], ["C", "2i", 0.0171, 0.7717, 0.5036], ["C", "2i", 0.1435, 0.3446, 0.4576], ["C", "2i", 0.1435, 0.4286, 0.3519], ["C", "2i", 0.1566, 0.7176, 0.6838], ["C", "2i", 0.1768, 0.8013, 0.5736], ["C", "2i", 0.2947, 0.7457, 0.7697], ["O", "2i", 0.18, 0.06, 0.1088], ["O", "2i", 0.186, 0.9442, 0.333], ["O", "2i", 0.192, 0.1545, 0.6527], ["O", "2i", 0.2282, 0.138, 0.8713], ["O", "2i", 0.2303, 0.3689, 0.9559], ["O", "2i", 0.2531, 0.665, 0.8642], ["O", "2i", 0.283, 0.6335, 0.2219], ["O", "2i", 0.3024, 0.8378, 0.9925], ["O", "2i", 0.3339, 0.9093, 0.5364], ["O", "2i", 0.4433, 0.8492, 0.7479], ["O", "2i", 0.4474, 0.5743, 0.3716]]}}, "values": {"formation_energy_eV_per_atom": -0.794, "energy_above_hull_meV_per_atom": 209, "cohesive_energy_eV_per_atom": 4.8, "band_gap_eV": 1.92, "gap_is_direct": false, "least_direct_gap_eV": 1.94, "density_g_per_cm3": 2.18, "volume_Å3_per_atom": 8.98, "magnetic_order": "antiferromagnetic", "kind_of_order_is_decided_in_this_method": true, "net_moment_μB_per_formula_unit": 0.0, "covalent_groups_of_non_metals_per_formula_unit": {"C8H2NO7": 2, "H2O": 8}, "dimensions_of_bonding": 1, "is_polar": false, "nearest_neighbours_Å": {"H–O": 0.97, "H–C": 1.08, "N–O": 1.23, "C–O": 1.25, "C–C": 1.38, "Cu–O": 1.88, "Mg–O": 2.05}, "neighbours": {"N": "2 O at 1.23 Å (124° apart) and 1 C at 1.45 Å", "H1 and H6": "1 C at 1.08 Å", "H2, H3, H4, H5, H7 and H10": "1 O at 0.97 to 0.98 Å, facing 1 O at 1.76 to 1.92 Å (O–H···O 158 to 178°)", "H8": "1 O at 0.99 Å, facing 1 O at 1.71 Å (O–H···O 169°)", "H9": "1 O at 0.97 Å, facing 1 O at 2.01 Å (O–H···O 148°)", "Cu": "5 O (4 at 1.88 to 1.94 and 1 at 2.31 Å) [CuO₅ square pyramid]", "Mg": "6 O (2 at 2.05, 2 at 2.07 and 2 at 2.09 Å) [MgO₆ octahedron]", "C1 and C4": "1 H at 1.08 Å and 2 C at 1.38 to 1.39 Å (C–C–C 120 to 121°)", "C2 and C8": "2 O at 1.25 to 1.28 Å (119 to 121° apart) and 1 C at 1.50 Å", "C3 and C6": "3 C at 1.38 to 1.50 Å", "C5": "2 C at 1.38 and 1.39 Å and 1 N at 1.45 Å", "C7": "1 O at 1.31 Å and 2 C at 1.43 Å", "O1, O4 and O8": "2 H at 0.97 to 0.99 Å (105 to 107° apart) and 1 Mg at 2.05 to 2.09 Å", "O2 and O10": "1 C at 1.27 to 1.28 Å and 1 Cu at 1.88 to 1.89 Å (C–O–Cu 129 to 130°)", "O3": "1 C at 1.25 Å and 1 Cu at 2.31 Å (C–O–Cu 109°)", "O5": "2 H at 0.97 Å (108° apart)", "O6": "1 C at 1.26 Å", "O7 and O11": "1 N at 1.23 Å", "O9": "1 C at 1.31 Å and 2 Cu at 1.94 Å"}, "shortest_distances_of_other_pairs_Å": {"Cu–Cu": 2.98}, "lowest_mixture_of_other_formulas": [{"formula": "NH4HCO3", "space_group": "Pccn", "share_of_atoms": 0.318, "formation_energy_eV_per_atom": -0.965, "structure_is_from": "the Materials Project"}, {"formula": "H2O", "space_group": "R-3", "share_of_atoms": 0.238, "formation_energy_eV_per_atom": -1.067, "structure_is_from": "the Materials Project"}, {"formula": "CO2", "space_group": "Pa-3", "share_of_atoms": 0.191, "formation_energy_eV_per_atom": -1.384, "structure_is_from": "the Materials Project"}, {"formula": "C", "share_of_atoms": 0.143}, {"formula": "MgCO3", "space_group": "R-3c", "share_of_atoms": 0.079, "formation_energy_eV_per_atom": -2.26, "structure_is_from": "the Materials Project"}, {"formula": "Cu", "share_of_atoms": 0.032}], "energy_above_that_mixture_meV_per_atom": 209}, "measured": ["Measured at 298 K: a = 5.094 Å, b = 9.832 Å, c = 12.811 Å, α = 73.95°, β = 78.68° and γ = 83.71° (Li et al., Acta Crystallographica C, 2011; COD 2018036). The relaxed volume is 6.3% smaller. In the measured cell, the relaxed fractional coordinates put every atom but H within 0.18 Å of its measured place, and every H within 0.31 Å. A measured place of H is often rough, above all where it was found with X-rays, which hardly see H and put it too near the atom that it is bonded to."], "notes_on_the_results": {"notes": ["DFT reaches this structure both by itself and after a learned potential has taken the relaxation's first steps. No distortion of lower symmetry was looked for, except any that an order of spins or orbitals brings, so the crystal may be unstable against one.", "Its volume ends 6% smaller than in the measured structure from which it began. The calculation leaves out thermal and zero-point expansion.", "Through its 5 O, Cu shares an edge with 1 Cu. Through its 6 O, Mg shares no corner. That count leaves out N and C.", "The strongest bonds, judged by their lengths, form chains and separate MgO₆H₁₂ and H₂O groups, and the shortest contact between those is H–O at 1.71 Å. Between atoms other than H it is O–O at 2.69 Å.", "The formation energy is relative to N₂ molecules, H₂ molecules, fcc Cu, hcp Mg, graphite and O₂ molecules.", "The band gap is indirect, from the zone-boundary point k = (0, 0, 0.5) to the zone-boundary point k = (0.5, 0.5, 0). The least direct gap lies at the zone-boundary point k = (0, 0, 0.5). Here k is in the reciprocal axes of the conventional cell."]}, "run_times": {"relaxation_and_ground_state": ["The learned potential PET-MAD, first guess at the structure, which DFT may not use (63 atoms): 42 s on 4 vCPUs (AMD EPYC).", "r²SCAN+rVV10 single point, 22 runs: from 9 s (63 atoms, 12 k-points, light settings) to 25 s (126 atoms, 8 k-points, spin-polarised, light settings) on 16 vCPUs (AMD EPYC), summing to 6.2 min.", "r²SCAN+rVV10 relaxation, 5 runs (63 atoms, spin-polarised): from 42 s (12 k-points, 10 steps) to 2.2 min (84 k-points, 2 steps) on 16 vCPUs (AMD EPYC), summing to 7.0 min.", "r²SCAN+rVV10 single point with band energies, 2 runs (63 atoms, 84 k-points, spin-polarised): 2.4 min (bands at 45 k-points) and 4.2 min (bands at 102 k-points) on 16 vCPUs (AMD EPYC).", "Together these used 5.3 vCPU-hours."]}}